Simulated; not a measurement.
{"formula": "SrMgCdBr6", "space_group": "P-31c", "property": "electric field gradients and quadrupole couplings", "method": {"name": "r²SCAN+rVV10", "program": "dft", "known_error": "In our tests on 74 crystals, 83 quadrupole couplings of various elements lay typically 10% from the measured ones, and within 25% four times in five, though small ones can be far off."}, "notes": ["The gradients are for atoms at rest. Vzz is the tensor's principal value of largest size. A coupling is the size of eQVzz/h, for the isotope's tabulated quadrupole moment Q (Stone, IAEA, INDC(NDS)-0833, 2021).", "The remaining notes are on the crystal's structure and ground state.", "The gap of a halide in r²SCAN+rVV10 is typically 25 to 35% too narrow, by our tests."], "structure": {"cell": {"a": 6.965, "c": 13.101}, "sites": [["Sr", "2b", 0, 0, 0], ["Mg", "2c", "1/3", "2/3", 0.25], ["Cd", "2d", "2/3", "1/3", 0.25], ["Br", "12i", 0.0105, 0.3652, 0.1319]], "relaxed_in": "r²SCAN+rVV10", "starting_structure": "a calculated one from the Alexandria database"}, "values": {"sites": {"Sr": {"Vzz_1e21_V_per_m2": -0.54, "asymmetry": 0.0, "isotope": "87Sr", "quadrupole_coupling_size_MHz": 3.99, "highest_NQR_line_MHz": 0.665}, "Mg": {"Vzz_1e21_V_per_m2": -0.021, "asymmetry": 0.0, "isotope": "25Mg", "quadrupole_coupling_size_MHz": 0.101, "highest_NQR_line_MHz": 0.03}, "Cd": {"Vzz_1e21_V_per_m2": 0.54, "asymmetry": 0.0}, "Br": {"Vzz_1e21_V_per_m2": -16.0, "asymmetry": 0.31, "Vzz_axis": "at 83° to its shortest bond (to Mg)", "isotope": "79Br", "quadrupole_coupling_size_MHz": 119, "highest_NQR_line_MHz": 60.5}}}, "ground_state": {"method": "r²SCAN+rVV10", "program": "dft", "energy_above_hull_meV_per_atom": 38, "magnetic_order": "none"}, "notes_on_the_results": {"notes": ["By Löwdin's projections, Br's p orbital along the axis of Vzz holds 1.94 electrons, and the two across it 1.84 each on average. These counts move charge from anions to cations, so they compare only between sites with like neighbours, and to about 0.03 electron. In our tests an imbalance of under 0.2 electron followed the gradient poorly."]}, "run_times": {"this_property": ["r²SCAN+rVV10 single point with electric field gradients (18 atoms, 75 k-points): 52 s on 4 vCPUs (Intel Xeon).", "r²SCAN+rVV10 single point (18 atoms, 75 k-points): 49 s on 4 vCPUs (Intel Xeon).", "Together these used 6.7 vCPU-minutes."]}}